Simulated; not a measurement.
{"property": "charge levels of a point defect", "host": "rutile SnO₂", "formula": "SnO2", "space_group": "P4_2/mnm", "defect": "C on a site of O", "symbol": "C_O", "method": "The defects' values and the gaps are calculated by DFT, and not measured. The main ones are the hybrid HSE06's, with PBE0's and r²SCAN's beside them where those were obtained. The program is the DFT code, a plane-wave PAW code, at 420 eV, with one mean-value k-point in each supercell. In every functional the cell is held at r²SCAN's lattice, and the host's sites and the distances between them are r²SCAN's. At each charge r²SCAN relaxed many starts in the small cell (sites, bonds made or broken, spins and random moves), and the best of those in the main cell. HSE06 then relaxed the best few at the charges that might be stable, with further starts where a carrier might settle on one atom. PBE0, whose gap is wider, relaxed HSE06's lowest states again. Charged cells have Kumagai and Oba's correction (Phys. Rev. B 89, 195205), by our own code, with the static permittivity. Band edges are the perfect crystal's in the same functional, a hybrid's from a coarse mesh plus r²SCAN's change to a fine one, and they aren't shifted to the measured gap. As a check of the size, r²SCAN's lowest structures were relaxed again in the large cell. There is no spin–orbit coupling, dispersion term or vibrational energy. Each run's spin is collinear and fixed. Open shells with no net spin were tried only on dangling bonds in a covalent crystal, or where some moments had turned over by themselves. Holes on separate anions were mostly tried only with parallel spins, so their net spin is undecided.", "known_error": "Against 60 measured levels of pairs, most of them in Si and none a deep one in an oxide, this method's HSE06 missed by 0.09 eV on average and by at most 0.42, so close levels or spins may be in the wrong order, and 14 of the 60 came out metastable or at or beyond a band's edge. Against 18 measured binding energies HSE06 missed by 0.21 eV on average and by at most 0.74, nearly always binding too strongly. Other functionals' values weren't checked against measurements. Levels in wide-gap oxides and nitrides are probably less sure, since they move with the share of exact exchange. The large cell moved about 95% of r²SCAN's levels and bindings by 0.09 eV or less, though it tends to move a layered host's further. Searching 61 defects again, with three times the random moves, found a lower state in HSE06 for 5 of them, by 0.2 to 0.5 eV, and at 7 of 183 stable charges.", "definitions": "Each charge has the lowest sites, shape and spin that were found for it, so a level may join states on unlike sites. Levels are thermodynamic. Stable charges, structures and unlabelled values are HSE06's. A level at or just beyond an edge is of a localised state, and may lie inside the real gap, above all where HSE06's is too narrow. Another functional's values are for the same charges, from its own valence band, and may lie outside its own gap. They're left out where no such state was obtained in it, or its lowest isn't counted. A state isn't counted if a carrier has over 30% of its weight spread on the far half of the atoms, so shallow, hydrogen-like levels are missing, and such a donor or acceptor shows as charged across the gap. Nor is one in which the host breaks down at an extreme charge, by joining its anions with more holes than the parts bring or by further atoms leaving their sites, though most that have a milder charge's shape do count, as do most pairs with v_O at +2. Such states weren't searched in full. A state's energy is its cell's less the perfect cell's, with its electrons exchanged at the valence band's top and no reservoir for its atoms. Its nearest atoms are in Å from its middle. An atom's moment is the spin in its share of the cell, which can be a neighbour's dangling bond's. A small v is a vacancy.", "notes_with_values_in_HSE06_unless_they_name_another_method": ["Some of these results are doubtful; see the notes after them."], "band_gap_eV": {"HSE06": 2.84, "PBE0": 3.55, "r2SCAN": 1.77}, "stable_charges_in_HSE06": [6, 4, 2, -1], "charge_transition_levels": [{"transition": "(+6/+4)", "above_valence_band_eV": {"HSE06": 1.13, "PBE0": 1.52, "r2SCAN": 0.16, "r2SCAN_in_the_large_cell": 0.15}, "below_conduction_band_in_HSE06_eV": 1.71}, {"transition": "(+4/+2)", "above_valence_band_eV": {"HSE06": 1.46, "PBE0": 1.85, "r2SCAN": 0.5, "r2SCAN_in_the_large_cell": 0.53}, "below_conduction_band_in_HSE06_eV": 1.38}, {"transition": "(+2/-1)", "above_valence_band_eV": {"HSE06": 2.52, "PBE0": 2.91, "r2SCAN": 1.53, "r2SCAN_in_the_large_cell": 1.52}, "below_conduction_band_in_HSE06_eV": 0.32}], "levels_of_metastable_charges_between": [{"transition": "(+6/+5)", "above_valence_band_eV": {"HSE06": 1.32, "PBE0": 1.72, "r2SCAN": 0.32, "r2SCAN_in_the_large_cell": 0.36}, "below_conduction_band_in_HSE06_eV": 1.53}, {"transition": "(+5/+4)", "above_valence_band_eV": {"HSE06": 0.94, "PBE0": 1.31, "r2SCAN": 0.0, "r2SCAN_in_the_large_cell": -0.07}, "below_conduction_band_in_HSE06_eV": 1.9}, {"transition": "(+4/+3)", "above_valence_band_eV": {"HSE06": 2.09, "r2SCAN": 1.01}, "below_conduction_band_in_HSE06_eV": 0.75}, {"transition": "(+3/+2)", "above_valence_band_eV": {"HSE06": 0.83, "r2SCAN": -0.02}, "below_conduction_band_in_HSE06_eV": 2.01}, {"transition": "(0/-1)", "above_valence_band_eV": {"HSE06": 2.1, "PBE0": 2.49, "r2SCAN": 1.2, "r2SCAN_in_the_large_cell": 1.19}, "below_conduction_band_in_HSE06_eV": 0.74}], "states": [{"method": "HSE06", "charge": 6, "stable_for_fermi_levels_eV": [0.0, 1.13], "net_spin_μB": 0, "structure": "One C lies between the sites, with 3 O at 1.27 to 1.29 Å. A 3-fold site of O is empty, 2.26 Å from the C. Of the host's other atoms, these have drawn apart: O–Sn from 2.07 to 2.89 Å.", "energy_eV": {"HSE06": 310.953}, "of_which_Kumagai_Oba_correction_eV": 5.311, "nearest_atoms": ["C -0.55 0.88 0.45", "O -1.17 -0.19 0.70", "O 0.63 1.17 0.83", "O -1.22 1.77 -0.21", "Sn -0.48 -1.94 -2.18", "Sn -0.32 -2.14 1.31", "Sn 2.35 0.70 -0.56", "O -1.19 -2.60 -0.41", "O -1.27 2.06 2.64", "Sn -0.42 3.40 1.28", "Sn -3.05 0.51 -0.58", "O 2.77 -0.33 1.08", "O 1.04 1.42 -1.95", "O 1.11 -3.19 -2.01", "O -1.81 -0.34 -1.99", "O 2.87 -0.41 -2.09"]}, {"method": "HSE06", "charge": 5, "stable_for_fermi_levels_eV": null, "net_spin_μB": 1, "structure": "One C lies between the sites, with 3 O at 1.27 to 1.29 Å. A 3-fold site of O is empty, 2.34 Å from the C. Of the host's other atoms, these have drawn apart: Sn–O from 2.07 to 2.75 Å. Its largest moments, in μB, are 0.17 on Sn, 0.12 on Sn and 0.10 on Sn.", "energy_eV": {"HSE06": 312.269}, "of_which_Kumagai_Oba_correction_eV": 3.733}, {"method": "HSE06", "charge": 4, "stable_for_fermi_levels_eV": [1.13, 1.46], "net_spin_μB": 0, "structure": "One C lies between the sites, with 3 O at 1.40 to 1.43 Å and 1 Sn at 2.31 Å. A 3-fold site of O is empty, 1.85 Å from the C. Of the host's other atoms, these have drawn apart: O–Sn from 2.07 to 2.89 Å.", "energy_eV": {"HSE06": 313.208}, "of_which_Kumagai_Oba_correction_eV": 2.384, "nearest_atoms": ["C 0.79 0.32 -0.35", "O -0.09 1.29 -0.88", "O 1.77 1.16 0.25", "O 1.51 -0.44 -1.32", "Sn 0.71 -1.83 0.47", "Sn -1.84 0.69 2.09", "Sn -1.97 0.56 -1.39", "O -2.54 1.41 0.34", "Sn 3.29 0.66 -1.36", "O -0.25 -2.55 -1.20", "Sn 0.59 3.05 0.43", "O 1.69 -0.93 2.05", "O -0.31 -2.61 2.00", "O -3.11 -0.89 1.93", "O -0.28 2.01 1.95"], "next_state_found": {"method": "HSE06", "higher_by_eV": {"HSE06": 0.2}, "net_spin_μB": 0, "structure": "One C lies between the sites, with 2 O at 1.27 to 1.29 Å and 1 Sn at 2.15 Å. A 3-fold site of O is empty, 1.98 Å from the C. Of the host's other atoms, these have drawn apart: Sn–O from 2.06 to 2.70 Å."}}, {"method": "HSE06", "charge": 3, "stable_for_fermi_levels_eV": null, "net_spin_μB": 1, "structure": "One C lies between the sites, with 2 O at 1.36 to 1.38 Å and 1 Sn at 2.18 Å. A 3-fold site of O is empty, 1.79 Å from the C. Its largest moments, in μB, are 0.48 on C and 0.16 on O.", "energy_eV": {"HSE06": 315.295}, "of_which_Kumagai_Oba_correction_eV": 1.388}, {"method": "HSE06", "charge": 2, "stable_for_fermi_levels_eV": [1.46, 2.52], "net_spin_μB": 0, "structure": "One C lies between the sites, with 2 O at 1.26 to 1.30 Å and 1 Sn at 2.09 Å. A 3-fold site of O is empty, 2.98 Å from the C. Of the host's other atoms, these have drawn together: Sn–Sn from 3.73 to 2.95 Å. Of the host's other atoms, these have drawn apart: O–Sn from 2.07 to 2.89 Å and O–Sn from 2.06 to 2.96 Å.", "energy_eV": {"HSE06": 316.129}, "of_which_Kumagai_Oba_correction_eV": 0.59, "nearest_atoms": ["C 1.22 -0.79 0.31", "Sn -0.56 -0.16 -0.58", "O 1.79 -1.86 -0.04", "O 1.56 -0.14 1.38", "Sn -2.25 1.79 1.37", "Sn -2.24 1.81 -2.00", "O -0.80 -1.50 1.32", "O -3.06 2.60 -0.31", "O 1.02 0.40 -2.04", "O 3.51 0.79 -0.32", "Sn 0.15 -0.79 2.95", "O -0.72 3.12 1.27", "O -3.55 0.23 1.28"]}, {"method": "HSE06", "charge": 0, "stable_for_fermi_levels_eV": null, "net_spin_μB": 0, "structure": "One C lies on a 3-fold site of O, with 3 Sn at 2.14 to 2.16 Å and 1 O at 2.72 Å.", "energy_eV": {"HSE06": 321.59}, "of_which_Kumagai_Oba_correction_eV": 0}, {"method": "HSE06", "charge": -1, "stable_for_fermi_levels_eV": [2.52, 2.84], "net_spin_μB": 1, "structure": "One C lies on a 3-fold site of O, with 3 Sn at 2.06 to 2.08 Å. Its largest moments, in μB, are 0.88 on C.", "energy_eV": {"HSE06": 323.692}, "of_which_Kumagai_Oba_correction_eV": 0.144, "nearest_atoms": ["C 0.00 0.00 0.00", "Sn -1.46 -1.46 0.00", "Sn 0.94 0.94 1.60", "Sn 0.94 0.94 -1.60", "O 1.92 1.93 0.00"]}], "search": {"charges_tried": [-4, -3, -2, -1, 0, 1, 2, 3, 4, 5, 6, 7, 8], "r2SCAN_relaxations_in_the_small_cell": 855, "r2SCAN_relaxations_in_the_main_cell": 64, "HSE06_relaxations": 23}, "host_crystal": {"lattice": "relaxed in r²SCAN", "primitive_cell_Å": ["0.0000 0.0000 3.2003", "4.7600 0.0000 0.0000", "0.0000 4.7600 0.0000"], "atoms_Å": ["Sn 0.0000 0.0000 0.0000", "Sn 2.3800 2.3800 1.6002", "O 1.4560 1.4560 0.0000", "O 3.3040 3.3040 0.0000", "O 0.9240 3.8361 1.6002", "O 3.8361 0.9240 1.6002"], "static_permittivity_in_r2SCAN_xx_yy_zz": [11.9, 11.9, 9.6], "supercells": {"small": {"atoms": 72, "nearest_image_Å": 9.6}, "main": {"atoms": 120, "nearest_image_Å": 12.4, "matrix": [[-2, 2, -1], [2, -1, -2], [-2, -2, 1]], "k_point": [0.188, -0.23, 0.25]}, "large": {"atoms": 288, "nearest_image_Å": 16.5}}}, "notes_on_the_results": {"notes_with_values_in_HSE06_unless_they_name_another_method": ["C_O(+6) has a charge correction of 5.3 eV, so its energy is less sure.", "C_O(+6) fits a point charge poorly, so its correction may be off by 0.3 eV, by a rough estimate.", "C_O(+4) fits a point charge poorly, so its correction may be off by 0.2 eV, by a rough estimate.", "C_O(+3) has a state in which atoms of the host have joined or left their sites, which isn't counted, whether the host or a guest holds the further holes. It would lie under the less positive charges for a Fermi level below 2.06 eV.", "C_O(+4) has a state in which atoms of the host have joined or left their sites, which isn't counted, whether the host or a guest holds the further holes. It would lie under the less positive charges for a Fermi level below 1.72 eV. The state that is given lies 0.52 eV above it.", "C_O(+5) has a state in which atoms of the host have joined or left their sites, which isn't counted, whether the host or a guest holds the further holes. It would lie under the less positive charges for a Fermi level below 1.56 eV.", "C_O(+6) has a state in which atoms of the host have joined or left their sites, which isn't counted, whether the host or a guest holds the further holes. It would lie under the less positive charges for a Fermi level below 1.57 eV. The state that is given lies 1.11 eV above it."]}, "run_times": ["search of many r²SCAN relaxations, four at a time, in the small cell, 13 runs (72 atoms): 558 to 2,176 s each on 16 vCPUs (AMD EPYC).", "r²SCAN relaxation, in the main cell, 65 runs: 39 to 245 s each on 8 vCPUs (AMD EPYC, Intel Xeon).", "HSE06 band edges, in the primitive cell (6 atoms): 9 s on 32 vCPUs (AMD EPYC).", "r²SCAN band edges, in the primitive cell, 2 runs (6 atoms): 8 s each on 32 vCPUs (AMD EPYC).", "HSE06 relaxation, in the main cell, 24 runs: 6 to 17 s each on one H100.", "r²SCAN relaxation, in the large cell, 7 runs: 4 to 11 s each on one H100.", "PBE0 relaxation, in the main cell, 7 runs: 5 to 9 s each on one H100.", "PBE0 band edges, in the primitive cell (6 atoms): 8 s on 32 vCPUs (AMD EPYC)."]}